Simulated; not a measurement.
{"series": "Scattering at the faces of NiAl (CsCl type), with about one further layer's atoms, heaped two layers high about one point", "what_changes": "the face", "about": "These values are gathered from the members' own records, and the series may have further members that aren't given here. A pair of members is compared in the methods that have both. The methods disagree on it if two put it in opposite orders, each by more than any stated margin, and it's otherwise too close to tell if one is within that margin. Signs are counted likewise. A percentage is null where the mean size is within the margin. Agreement between methods doesn't show that they're right.", "quantities": [{"quantity": "drift_lost", "methods_and_checks": ["Plane-wave PAW DFT in the DFT code gave the probabilities with which the face reflects each Bloch state at the Fermi level of a half-infinite crystal into each other one. Boltzmann's equation then gave what that costs a current along the face, with the crystal's own band velocities and one mean free path for all states. Nothing is fitted. Structures were relaxed in r²SCAN (with rVV10 under a sheet), in cells about 1 nm wide, but for steps and ordered layers. A learned potential first relaxed any defects and roughness, and annealed or melted any cover that was laid at random, which may have ordered. All methods share those structures. Faces and their endings were chosen by their geometry, and not by their energies. drift_lost is 0 for a face that keeps every electron's velocity along it, and 1 for a diffuse one, and it passes 1 where electrons are turned back. One minus it is the specularity that gives a thick film the same resistivity under Fuchs' boundary condition on this crystal's own Fermi surface. That isn't the one that the free-electron formula would fit, nor the share that keeps its wavevector. The added resistivity times the thickness is for one such face on a film that is much thicker than the mean free path, and doesn't depend on that path. Both are means over the current's directions in the face, unless one is named. A point defect's cross-section is the rise in drift_lost over the flat bare face's, times the area for each defect. The atoms are frozen. Left out are roughness on scales beyond the cell, any conduction by surface states or by a covering layer itself, collisions while an electron lingers at the face, and a thin film's own quantised bands. This method missed its lab check. The main method differed from 14 measured rises in resistivity of thin single-crystal films, of 6 elemental metals, by a factor of 1.8 on average (all too low), with a guessed roughness or cover and the other face diffuse. In the one magnet it was over fourfold too low. It differed from 12 measured effects of covering or roughening a face by a factor of 2.0 on average, and on differences between one metal's covers did hardly better than predicting none. Nearly all of those measurements are from one laboratory. No compound has a firm check. Earlier calculations of scattering at faces missed too. For adsorbates in eight small cells, a cutoff of 570 eV, a thicker slab and a denser self-consistent mesh each moved drift_lost by at most 1.5%, four times the summed k-points by at most 3% (but one bare face's by 7%), and a deeper and finer relaxation by at most 6%. Cells 1.5 times as wide moved it by at most 3% for four rough faces and by +13% for an oxidised one, and raised four lone adsorbates' cross-sections by 0 to 23%. A smearing of 0.2 eV can itself change a face's reflections. Quantum wave packets, in tight-binding models fitted to DFT, were run on wide unrelaxed films 4 to 10 nm thick, with a lifetime of 15 fs. Their rise over the bulk's resistivity was the following multiple of this model's for the same finite film: 1.07 to 1.4 for rough Cu(111) and Cu(100), 1.4 to 1.6 for rough Rh(111), 1.6 to 2.4 for rough Mo(100), 0.8 to 0.9 for flat Cu(111), 1.2 to 1.3 for flat Rh(111), and 1.6 to 1.9 for flat Mo(100). On flat Cu(100) they gave a rise of 2 to 4%, where this model gives under 0.5%."], "members": [{"member": "NiAl(100), ending in Al", "note": "It has one in each 131 Å². A whole layer of the conductor is 2.86 Å thick.", "r²SCAN": 0.854, "PBEsol": 0.836, "LAK": 0.849}, {"member": "NiAl(110)", "note": "It has one in each 93 Å². A whole layer of the conductor is 2.02 Å thick.", "r²SCAN": 0.89, "PBEsol": 0.871, "LAK": 0.896}], "agreement": {"margin": 0.02, "all methods": {"on_each_member's_sign": {"agree": 2, "disagree": 0}, "on_each_pair's_order": {"agree": 1, "disagree": 0}}, "PBEsol against r²SCAN": {"on_each_member's_sign": {"agree": 2, "disagree": 0}, "on_each_pair's_order": {"agree": 1, "disagree": 0}, "mean_difference": -0.0185, "mean_absolute_difference_as_percent_of_the_mean_size": 2.1, "mean_absolute_difference_in_changes_between_members_as_percent_of_their_mean_size": 2.8}, "LAK against r²SCAN": {"on_each_member's_sign": {"agree": 2, "disagree": 0}, "on_each_pair's_order": {"agree": 1, "disagree": 0}, "mean_difference": 0.0005, "mean_absolute_difference_as_percent_of_the_mean_size": 0.6, "mean_absolute_difference_in_changes_between_members_as_percent_of_their_mean_size": 30.6}}}, {"quantity": "one face's added resistivity times the film's thickness, in µΩ cm nm", "methods_and_checks": ["Plane-wave PAW DFT in the DFT code gave the probabilities with which the face reflects each Bloch state at the Fermi level of a half-infinite crystal into each other one. Boltzmann's equation then gave what that costs a current along the face, with the crystal's own band velocities and one mean free path for all states. Nothing is fitted. Structures were relaxed in r²SCAN (with rVV10 under a sheet), in cells about 1 nm wide, but for steps and ordered layers. A learned potential first relaxed any defects and roughness, and annealed or melted any cover that was laid at random, which may have ordered. All methods share those structures. Faces and their endings were chosen by their geometry, and not by their energies. drift_lost is 0 for a face that keeps every electron's velocity along it, and 1 for a diffuse one, and it passes 1 where electrons are turned back. One minus it is the specularity that gives a thick film the same resistivity under Fuchs' boundary condition on this crystal's own Fermi surface. That isn't the one that the free-electron formula would fit, nor the share that keeps its wavevector. The added resistivity times the thickness is for one such face on a film that is much thicker than the mean free path, and doesn't depend on that path. Both are means over the current's directions in the face, unless one is named. A point defect's cross-section is the rise in drift_lost over the flat bare face's, times the area for each defect. The atoms are frozen. Left out are roughness on scales beyond the cell, any conduction by surface states or by a covering layer itself, collisions while an electron lingers at the face, and a thin film's own quantised bands. This method missed its lab check. The main method differed from 14 measured rises in resistivity of thin single-crystal films, of 6 elemental metals, by a factor of 1.8 on average (all too low), with a guessed roughness or cover and the other face diffuse. In the one magnet it was over fourfold too low. It differed from 12 measured effects of covering or roughening a face by a factor of 2.0 on average, and on differences between one metal's covers did hardly better than predicting none. Nearly all of those measurements are from one laboratory. No compound has a firm check. Earlier calculations of scattering at faces missed too. For adsorbates in eight small cells, a cutoff of 570 eV, a thicker slab and a denser self-consistent mesh each moved drift_lost by at most 1.5%, four times the summed k-points by at most 3% (but one bare face's by 7%), and a deeper and finer relaxation by at most 6%. Cells 1.5 times as wide moved it by at most 3% for four rough faces and by +13% for an oxidised one, and raised four lone adsorbates' cross-sections by 0 to 23%. A smearing of 0.2 eV can itself change a face's reflections. Quantum wave packets, in tight-binding models fitted to DFT, were run on wide unrelaxed films 4 to 10 nm thick, with a lifetime of 15 fs. Their rise over the bulk's resistivity was the following multiple of this model's for the same finite film: 1.07 to 1.4 for rough Cu(111) and Cu(100), 1.4 to 1.6 for rough Rh(111), 1.6 to 2.4 for rough Mo(100), 0.8 to 0.9 for flat Cu(111), 1.2 to 1.3 for flat Rh(111), and 1.6 to 1.9 for flat Mo(100). On flat Cu(100) they gave a rise of 2 to 4%, where this model gives under 0.5%."], "members": [{"member": "NiAl(100), ending in Al", "note": "It has one in each 131 Å². A whole layer of the conductor is 2.86 Å thick.", "r²SCAN": 9.71, "PBEsol": 9.58, "LAK": 9.58}, {"member": "NiAl(110)", "note": "It has one in each 93 Å². A whole layer of the conductor is 2.02 Å thick.", "r²SCAN": 12.32, "PBEsol": 11.98, "LAK": 12.46}], "agreement": {"margin": 0.3, "all methods": {"on_each_member's_sign": {"agree": 2, "disagree": 0}, "on_each_pair's_order": {"agree": 1, "disagree": 0}}, "PBEsol against r²SCAN": {"on_each_member's_sign": {"agree": 2, "disagree": 0}, "on_each_pair's_order": {"agree": 1, "disagree": 0}, "mean_difference": -0.235, "mean_absolute_difference_as_percent_of_the_mean_size": 2.1, "mean_absolute_difference_in_changes_between_members_as_percent_of_their_mean_size": 8.0}, "LAK against r²SCAN": {"on_each_member's_sign": {"agree": 2, "disagree": 0}, "on_each_pair's_order": {"agree": 1, "disagree": 0}, "mean_difference": 0.005, "mean_absolute_difference_as_percent_of_the_mean_size": 1.2, "mean_absolute_difference_in_changes_between_members_as_percent_of_their_mean_size": 10.3}}}]}